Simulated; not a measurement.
{"formula": "C13H13AgN4O3S", "space_group": "P-1", "property": "surface energy and band edges", "of": {"face": "(-1 1 1)", "termination": "half a plane of H, with CH at 0.23 Å beneath it as cut"}, "method": {"name": "r²SCAN+rVV10 on a slab, with HSE06 for the band edges that are marked so", "program": "dft", "known_error": "In our tests on ten faces, ionisation energies were on average 0.4 eV off in HSE06 and 0.8 in r²SCAN, and up to 1.1 and 1.7 too low (MgO), and seven faces' affinities 0.3 and 0.4 eV off on average, and up to 0.9 and 1.2; the surface energy is untested."}, "notes": ["Layers, chains or molecules can stay where the learned potential left them, with forces under the limit, so the outer atoms' moves are unsure.", "The cut leaves half of one plane on each side, and a face that ends in a whole plane can have very different values.", "The cut breaks only long contacts, 0.8 Ag–Ag (2.98 Å) per nm², for the two new faces together.", "The slab is bare and stoichiometric. A learned potential (PET-OMat) chose its cut and starting positions, from which r²SCAN+rVV10 relaxed it, with its middle held. A reconstruction may have been missed.", "The remaining notes are on the crystal's structure and ground state.", "r²SCAN+rVV10 puts Cu's and Ag's filled d levels too high, so such a compound's gap is typically 0.6 to 1.1 eV too narrow, and can close."], "values": {"surface_energy_J_per_m2": 0.16, "ionisation_energy_eV": 5.38, "electron_affinity_eV": 3.54, "ionisation_energy_hse06_eV": 6.1, "electron_affinity_hse06_eV": 3.16, "gap_at_face_eV": 1.85, "tensile_surface_stress_averaged_over_directions_N_per_m": 0.0, "outer_atoms_move_out_from_slab_middle_A": {"H": -0.01}}, "structure": {"cell": {"a": 7.561, "b": 9.616, "c": 9.992, "alpha": 100.94, "beta": 90.21, "gamma": 104.96}, "sites": [["Ag", "2i", 0.1649, 0.0363, 0.4192], ["C", "2i", 0.0067, 0.2512, 0.1043], ["C", "2i", 0.0199, 0.1562, 0.192], ["C", "2i", 0.1183, 0.3948, 0.135], ["C", "2i", 0.1194, 0.7985, 0.0155], ["C", "2i", 0.1769, 0.7397, 0.4898], ["C", "2i", 0.2098, 0.6461, 0.5709], ["C", "2i", 0.2351, 0.4384, 0.2514], ["C", "2i", 0.2385, 0.3379, 0.3333], ["C", "2i", 0.3276, 0.7034, 0.6858], ["C", "2i", 0.3748, 0.9403, 0.6274], ["C", "2i", 0.4046, 0.2988, 0.881], ["C", "2i", 0.4155, 0.8533, 0.7142], ["C", "2i", 0.4567, 0.0862, 0.1683], ["O", "2i", 0.1235, 0.1453, 0.7207], ["O", "2i", 0.1618, 0.4094, 0.787], ["O", "2i", 0.3674, 0.3139, 0.6267], ["N", "2i", 0.1329, 0.1985, 0.3034], ["N", "2i", 0.2369, 0.9247, 0.0328], ["N", "2i", 0.2561, 0.8852, 0.5195], ["N", "2i", 0.3478, 0.9561, 0.1507], ["H", "2i", 0.0623, 0.9567, 0.8285], ["H", "2i", 0.0835, 0.7002, 0.3997], ["H", "2i", 0.1132, 0.4695, 0.0673], ["H", "2i", 0.1105, 0.7274, 0.0899], ["H", "2i", 0.1433, 0.5298, 0.5464], ["H", "2i", 0.323, 0.2724, 0.9667], ["H", "2i", 0.3248, 0.5484, 0.2804], ["H", "2i", 0.3261, 0.3665, 0.4259], ["H", "2i", 0.3495, 0.6314, 0.752], ["H", "2i", 0.437, 0.0575, 0.6465], ["H", "2i", 0.4508, 0.1567, 0.0957], ["H", "2i", 0.484, 0.2192, 0.8505], ["H", "2i", 0.4953, 0.4094, 0.9079], ["S", "2i", 0.2522, 0.2923, 0.7426]], "relaxed_in": "r²SCAN+rVV10", "starting_structure": "a measured one from the Crystallography Open Database", "slab": {"atoms": 210, "thickness_A": 15.8, "surface_cell": {"a": 10.59, "b": 12.51, "gamma": 81.4}}}, "ground_state": {"method": "r²SCAN+rVV10", "program": "dft", "energy_above_hull_meV_per_atom": 281, "magnetic_order": "none"}, "notes_on_the_results": {"notes": ["Another cut of this face gives 0.14 J/m²."]}, "run_times": {"this_property": ["The learned potential PET-OMat, first guess at the structure, which DFT may not use (70 atoms): 55 s on 4 vCPUs (AMD EPYC).", "The learned potential PET-OMat, screening and relaxations of candidate slabs, 6 runs: from 9 s (at most 128 atoms) to 14 min (at most 200 atoms, 7 faces) on 16 vCPUs, summing to 26 min.", "r²SCAN+rVV10 relaxation in a fixed cell, 8 runs (cell with vacuum): from 82 s (140 atoms, 6 k-points, 12 steps) to 4.3 min (140 atoms, 4 k-points, 22 steps) on 16 vCPUs (Intel Xeon), summing to 25 min.", "r²SCAN+rVV10 single point, 15 runs: from 19 s (70 atoms, 24 k-points) to 1.7 min (210 atoms, 6 k-points, cell with vacuum) on 16 vCPUs (Intel Xeon), summing to 11 min.", "r²SCAN+rVV10 single point with band energies, 6 runs: from 21 s (70 atoms, 18 k-points, bands at 1 k-point) to 3.9 min (210 atoms, 6 k-points, bands at 14 k-points, cell with vacuum) on 16 vCPUs (Intel Xeon), summing to 13 min.", "HSE06 single point with band energies (70 atoms, 18 k-points, bands at 5 k-points): 42 s on 32 vCPUs (Intel Xeon).", "HSE06 single point, 4 runs (140 atoms, cell with vacuum): from 65 s to 1.8 min (both of those: 2 k-points) on 16 vCPUs (Intel Xeon), summing to 6.2 min.", "Together these used 22 vCPU-hours.", "These runs were for 4 cuts of its faces together."]}}